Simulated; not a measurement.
{"formula": "Hf4GeSiC2", "space_group": "P-6m2", "property": "electric field gradients and quadrupole couplings", "method": {"name": "r²SCAN", "program": "dft", "known_error": "In our tests on 74 crystals, 83 quadrupole couplings of various elements lay typically 10% from the measured ones, and within 25% four times in five, though small ones can be far off."}, "notes": ["The gradients are for atoms at rest. Vzz is the tensor's principal value of largest size. A coupling is the size of eQVzz/h, for the isotope's tabulated quadrupole moment Q (Stone, IAEA, INDC(NDS)-0833, 2021). A site's number counts its element's sites in the structure's order.", "Spin–orbit coupling is left out, which can move the gradients at and beside Hf. In our tests it moved some heavy elements' by next to nothing, and Bi's in Bi₂Se₃ by over half."], "caution": "Some of these results are doubtful; see the notes after them.", "structure": {"cell": {"a": 3.282, "c": 13.407}, "sites": [["Hf", "2g", 0, 0, 0.3465], ["Hf", "2h", "1/3", "2/3", 0.1582], ["Ge", "1a", 0, 0, 0], ["Si", "1d", "1/3", "2/3", 0.5], ["C", "2i", "2/3", "1/3", 0.2511]], "relaxed_in": "r²SCAN", "starting_structure": "a calculated one from the Open Quantum Materials Database"}, "values": {"sites": {"Hf1": {"Vzz_1e21_V_per_m2": 2.26, "asymmetry": 0.0, "isotope": "177Hf", "quadrupole_coupling_size_MHz": 184, "highest_NQR_line_MHz": 39.4}, "Hf2": {"Vzz_1e21_V_per_m2": 3.64, "asymmetry": 0.0, "isotope": "177Hf", "quadrupole_coupling_size_MHz": 296, "highest_NQR_line_MHz": 63.5}, "Ge": {"Vzz_1e21_V_per_m2": -20.1, "asymmetry": 0.0, "Vzz_axis": "along c", "isotope": "73Ge", "quadrupole_coupling_size_MHz": 95.3, "highest_NQR_line_MHz": 15.9}, "Si": {"Vzz_1e21_V_per_m2": -8.06, "asymmetry": 0.0}, "C": {"Vzz_1e21_V_per_m2": 0.2, "asymmetry": 0.0}}}, "ground_state": {"method": "r²SCAN", "program": "dft", "energy_above_hull_meV_per_atom": 86, "magnetic_order": "none"}, "notes_on_the_results": {"notes": ["By Löwdin's projections, Ge's p orbital along the axis of Vzz holds 1.22 electrons, and the two across it 0.85 each on average. These counts move charge from anions to cations, so they compare only between sites with like neighbours, and to about 0.03 electron. In our tests such counts followed large changes of a gradient, but not always those of about 10%.", "At Hf1, Hf2, Si and C, a coarser mesh of k-points may change the gradient by up to a quarter, or by 0.04 × 10²¹ V/m² where it is small."]}, "run_times": {"this_property": ["r²SCAN single point with electric field gradients (8 atoms, 3,750 k-points): 27 s on 16 vCPUs (AMD EPYC).", "r²SCAN single point with electric field gradients (8 atoms, 1,805 k-points): 55 s on 4 vCPUs (AMD EPYC).", "r²SCAN single point (8 atoms, 900 k-points): 49 s on 4 vCPUs (AMD EPYC).", "Together these used 14 vCPU-minutes."]}}